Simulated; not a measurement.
{"film": "CuAl", "face": "η₂-CuAl(001)", "precursor": "Cu(dmap)2", "co_reactants": ["Al(CH3)2Cl", "H2"], "abbreviations": {"Hdmap": "1-dimethylamino-2-propanol, C5H13NO", "dmap": "1-dimethylamino-2-propoxide, C5H12NO"}, "about": "A calculated cycle of thermal atomic layer deposition (ALD), in growth on one face of the film itself, so it says nothing of nucleation on another material. Its values are calculated, and use a measurement only where they say so. The precursor and the process may never have been tried, and volatility wasn't calculated. * marks an adsorbed species, (g) a gas and (s) a solid. Formulas show which atoms are joined, and no multiple bonds.", "caveat": "In rev-vdW-DF2's tests of this slab with Cl, CO and an adatom, a finer k-mesh than the energies' moved an energy of adsorption by up to 0.02 eV (1.6%), a wider cell (where the site was the same) by 0.01 eV (1.1%), and more held layers by 0.05 eV (3.6%), where the percentages are of those energies' mean size. The film is taken to be this form of the crystal, though it may grow in another, or be amorphous.", "series": ["Thermal ALD on η₂-CuAl(001) with Al(CH3)2Cl and then H2, in which the metal's precursor changes", "Thermal ALD on η₂-CuAl(001) from Cu(dmap)2, in which the co-reactant changes", "Thermal ALD from Cu(dmap)2 and Al(CH3)2Cl and then H2, in which the film or its face changes"], "conditions": "Cu(dmap)2 at 10 Pa for 2 s, then Al(CH3)2Cl at 100 Pa for 10 s, then H2 at 100 Pa for 10 s, each followed by 5 s in vacuum. Single Al(CH3)2Cl units are in equilibrium with larger molecules, which are taken to land as such units with no barrier.", "method": {"slab": "The slab was cut from the crystal at rev-vdW-DF2's lattice (a = 12.064, b = 4.085, c = 6.914 Å), and is 11.3 Å thick, with its lowest 70% of atoms held and Al and Cu outermost. That cell is monoclinic, with β = 124.9°. In rev-vdW-DF2 it had the lowest surface energy of 43 endings of 6 low-index faces that aren't polar, each in its smallest cell, at chemical potentials midway between those of the film's equilibria with its two neighbouring solids.", "dft": "Plane-wave PAW DFT in our DFT code. Each adsorbed fragment and each step was calculated alone on a slab about 11 to 14 Å wide. Learned potentials proposed poses and paths, and rev-vdW-DF2 gave the structures and the adsorbates' harmonic vibrations. r²SCAN+rVV10, optB88-vdW and RPBE are single points on those. optB88-vdW is close kin to rev-vdW-DF2, so their agreement shows little. RPBE has no dispersion, and can leave a molecule unbound on those structures, which acts as a false barrier to its landing, so its kinetics means little for bulky precursors.", "network": "The steps were listed by rule: the loss of each ligand, the scissions of small fragments, chosen transfers of H and of ligands, and the ways to volatile products. A step outside that list may be faster. A metal complex or silane that any of our cycles doses is taken only in the pose in which it lands, even where a step makes it on the face. Some have a form that is lower by 0.2 to about 2 eV, so such a step can be far too slow. A larger ligand breaks down only by the one or two routes that a rough search with the learned potential PET-MAD found easiest, and takes H in one order. That choice matters: for one Ru precursor, adding other cycles' carbon fragments cut the growth 7 to 600 times, and the precursor's own deposition thousands of times. The co-reactant by itself runs on all this cycle's steps, which depend on the precursor's ligands, so its own deposit, and whether growth counts as self-limited, can differ greatly between cycles on one face.", "rates": "Harmonic transition-state theory, on the adsorbates' own modes less a saddle's lowest, with those under 50 cm⁻¹ raised to that, and ideal gases with their full entropy. There's no tunnelling, and equivalent paths count once. Diffusion and a molecule's landing in its adsorbed state are assumed to have no barrier. An atom joins or leaves a solid, with no barrier, as a bare adatom. On a flat face a lone one usually lies well above the solid, so the last ligand may leave more easily at a real step or island. A metal atom can also do so with one of the face's O, as at a kink, and in a further run with one halogen. Either can give etching, which may or may not be real. Where DFT's layers of a compound film's own elements, or of Al or Zn, gather into islands, atoms also pass straight between those and the solids, which can speed etching as well as growth, though a step's values are a lone adatom's. Other atoms first have to leave theirs.", "simulation": "Our own mean-field rate equations, with 15 sites a nm² and nothing fitted to measurements, ran from the clean face for up to 100 cycles. Residues can go on building up for thousands, so even a growth that isn't marked as still changing may later fall, or stop. By-products never return, one with a metal, Si or B but no C or H leaves no faster than its vapour pressure in that functional allows (where it isn't also a reactant, and the calculated solids and 100 Pa of O2 can make it up; RPBE's is often many powers of ten above the others', and can give false etching), and the face keeps its structure. In a cycle, residues stay on top and block the face, and a solid that their chemical potentials favour is only noted. The precursor was also run by itself, on the steps that all its cycles on this face share, and once more with its metal's carbides, nitrides, oxides and phosphides free to grow and one atomic layer of the film within reach. Any carbon of its own can also become graphite, with no barrier, in a third such run, and in no other. In those three its own O, and its N except on a nitride, are crowded as its other fragments are. No other solid has a surface of its own, so the model can miss the growth of an oxide that ends a real window. The cycles ended sooner only where they repeated exactly, or were very slow to integrate. Any others are marked as still changing if their deposit varied by over 5% plus 0.005 atoms a nm² in the last 30, unless they swing. A swing's mean can depend on the time steps. The metal and each calculated compound of the film's two elements can grow, with no barrier to nucleation or to mixing, though a bare metal atom reaches a compound only through its pure solid, and one atomic layer of the earlier film can react in each cycle, or in the whole of a reactant's run by itself. Many windows rest on that depth. Bare foreign adatoms that are under 1e-20 a site name no solid, unless the face also holds islands of them, or bare carbon chains.", "crowding": "A fragment's binding weakens as in DFT's layers of it, or of one with the same two or more atoms other than H, and steeply beyond the densest, which a small cell can make too sharp for a large ligand. Any other, and NH3, is raised by the layer's spreading pressure times its van der Waals footprint, and if it's volatile by at most its binding. Any attraction in DFT's layers is left out, unless single atoms gather into islands. A gas with a calculated vapour pressure counts as volatile above 1e-4 Pa, a sharp switch that can itself start or stop the growth. Only this cycle's own layers lend their curves, so another cycle on this face may crowd the same fragment differently. A molecule that may lie on top of the layer takes almost no room, so one that evaporates slowly can pile up past a layer. A metal complex's saddle is raised as its reactants are, and any other by the mean of its two sides. There are no hydrogen bonds between unlike species, so NH3 and H2O are hindered too much. In 5678 of our rev-vdW-DF2 calculations of a fragment or a saddle in a layer of another, made after this rule was chosen, the mean rise was 0.52 eV, and 0.80 eV by this rule, whose mean error was 0.50 eV (77% of the rises' mean size). 40% of those layers were of O, CO, Cl or F, and 75% on pure metals. A full layer can jam, since a step's products need their whole size in it, which can give a false lack of growth. Growth can be very sensitive to those sizes: making one residue 7% smaller cut one cycle's a hundredfold, and giving fragments that differ only in H their own sizes, in place of one, moved some onsets by over 200 K, in several functionals alike. The model also assumes that H crowds only H, that bare metal atoms crowd only each other, that a co-reactant's own O, N, halogen, Si, B, Al or Zn species crowd only each other (but for O beside a halide or oxide precursor), and that all the rest crowd each other. In DFT's layers those groups do crowd each other. The assumption stands in for a real layer's defects and for reactions on top of it, so the groups' amounts can add up to more than a real face holds. One further run has a single group. Where a layer was calculated in two cells, and its lone fragment binds more strongly in the wider one than in the narrower, that gain is left out, as is any smaller repulsion."}, "checks_against_measurements": ["This model missed our pass mark against published processes (70% of each outcome right, and temperatures within 50 K, better than guessing their median and 75% in order). So did an earlier version, whose cases guided its changes. It ran at its own doses, on flat faces, and is fitted to no case, but wasn't built blind to any. Growth counted, self-limited or not, at any temperature that the paper tried, unless one foreign solid stayed favoured. The figures are rev-vdW-DF2's. Its new cases are too few for a pass. Of 6 processes that grew the metal, it grew it in 3, but all of those are just old cases with one more dose. In 6 that grew an oxide or a nitride, it grew no metal, but nothing else either. For 7 precursors, its temperatures of decomposition were a mean 219 K from the published ones (42% of the absolute temperature; +162 K with its sign), or 120 K (23%; +40 K) if their carbon can become graphite, against 85 K for guessing their median. Many of the published ones are only upper bounds, and one is disputed. On the old cases, which are no test of the changes, it grew the metal in 19 of the 24 that did (RPBE in 4, and rev-vdW-DF2 in 2 if every adsorbate crowds every other), and wrongly in 3 of the 11 that didn't. It was off by 78 K (16%; +58 K) in 18 lowest reported temperatures of growth, against 47 K for guessing, and by 267 K (50%; +255 K) in 8 of decomposition, or 126 K (24%; +37 K) with graphite, against 86 K. Temperatures outside 50 to 650 °C count as those ends, and without graphite 9 of the 15 precursors didn't decompose below 650 °C. Most of the processes that grew the metal burn the ligands of Ru, Rh or Ir, and none confirms the model's growth from a chloride, or of a silicide or an aluminide.", "The model also missed our pass mark on published processes for Co, Cu, Ni, Pt, W and four nitrides, with no silicide or aluminide among them. They were listed beforehand, but the model was then changed after runs on closely related cycles, and a few weren't calculated. In rev-vdW-DF2 it grew the metal in 13 of 15 that did (7 if every adsorbate crowds every other, and 4 in RPBE), though two of those were only a Cu precursor's own decomposition. The count stayed at 13 until more of nitrogen's steps were added, which made it 14, but that came after these results had been seen, so the gain is no test. It grew the metal in just 2 of 12 more that had been set aside as poorer tests. It grew a conducting nitride in 2 of 10 that did, and only from 450 °C. Of 28 that gave an oxide, another nitride or nothing, it wrongly grew the conductor in 11 (4 with that crowding), and nothing in 14. With O₂ or O₃ as the only co-reactant, all 12 processes of Co, Cu, Ni and W really gave oxides, but it gave the metal in 7. It was off by a mean 122 K (23% of the absolute temperature; +89 K with its sign) in 11 lowest reported temperatures of growth, most of all on the nitrides, against 79 K for guessing their median. In 11 temperatures of decomposition, many only bounds and none on Cu or Ni, it was off by 264 K (51%; +264 K), or 135 K (26%; +84 K) with graphite, against 66 K. Those figures count as 650 °C the 2 that didn't grow below that, and the 7 that didn't decompose (1 with graphite).", "Against the tabulated enthalpies of 26 whole reactions of 12 precursors (halides, carbonyls and RuO₄), for each molecule of precursor, the mean absolute error was 1.57 eV (47% of the mean size) in rev-vdW-DF2, 1.59 (47%) in r²SCAN+rVV10, 1.94 (57%) in optB88-vdW and 1.76 (52%) in RPBE. Every one was too far uphill in every method, so the methods' spread doesn't show this error. VASP repeated three of them in all but RPBE, and was a further 0.05 to 0.36 eV uphill (2% to 13% of the error). In rev-vdW-DF2, 93 differences between them of over 0.3 eV (5.1 on average) were 15% off, and 95% had the right sign. So rev-vdW-DF2 missed our pass mark (0.5 eV and 15%). For 3 that burn two precursors' ligands, the mean absolute error was 5.53 eV (8.9% of the mean size) in rev-vdW-DF2, 4.46 (7.1%) in r²SCAN+rVV10, 5.67 (9.1%) in optB88-vdW and 4.88 (7.8%) in RPBE. So rev-vdW-DF2 missed our pass mark (the same).", "Against 15 barriers of small molecules on Ru, Rh, Ir and NiAl, derived from measurements (three are those of functionals that match molecular beams, one of them RPBE), the mean absolute error was 0.41 eV (46% of the mean size) in rev-vdW-DF2, 0.50 (55%) in r²SCAN+rVV10, 0.35 (39%) in optB88-vdW and 0.16 (18%) in RPBE. On average rev-vdW-DF2 put the 7 from the gas 0.56 eV (77%) too low, the 5 splittings on the surface 0.29 eV (31%) too low and the 3 recombinations 0.28 eV (22%) too high. In rev-vdW-DF2, 29 differences between them of over 0.2 eV (0.87 on average) were 58% off, and 86% had the right sign. So rev-vdW-DF2 missed our pass mark (0.2 eV and 25%, with differences under 50% off and 85% right in sign). RPBE met it. Trends between faces are barely tested. No measured case had a halogen, a precursor or a large ligand, or was on Mo or a silicide.", "Against 9 binding energies of H, O and small molecules on Ru, Rh and Ir, derived from measurements, the mean absolute error was 0.33 eV (29% of the mean size) in rev-vdW-DF2, 0.49 (43%) in r²SCAN+rVV10, 0.33 (29%) in optB88-vdW and 0.29 (25%) in RPBE. In rev-vdW-DF2, all of them were too strong. RPBE's error is mostly that of NH₃ and two alkanes, which it binds too weakly or not at all. In rev-vdW-DF2, 7 differences between them of over 0.2 eV (0.61 on average) were 25% off, and 100% had the right sign. So rev-vdW-DF2 missed our pass mark (0.2 eV and 25%, with differences under 50% off and 85% right in sign). Trends between faces are barely tested. No measured case had a halogen, a precursor or a large ligand, or was on Mo or a compound."], "this_network": {"fragments": 108, "steps": {"with a saddle": 167, "with no saddle on their lowest proposed path": 1, "dropped, since a fragment of theirs falls apart by itself": 1}, "layers": 22}, "how_steps_are_given": "Each functional's list is the reaction energy and the barrier (electronic, in eV), and log10 of the rate constant per second at 200, 300 and 400 °C. All are for the bare face, and count from reactants that lie apart, so crowding changes them. A rate is the constant times each reactant's coverage, and a landing's is for one site at its dose's pressure. The bonds and the prefactor are rev-vdW-DF2's, and the prefactor goes with the electronic barrier at 300 °C. The lists of fastest steps rank only scissions, chosen transfers and desorption, and not additions or most other reverse steps, which may be faster.", "cycle": {"simulation": "rev-vdW-DF2's at 125 °C", "outcome": "self-limited growth, off the film's composition, with solid C favoured", "its last cycle's balance for each Cu atom, to two figures, without traces but with side reactions, which an endless supply of gas can make huge": "Cu(dmap)2(g) + 570 [Al(CH3)2Cl]2(g) + 44 Al(CH3)2Cl(g) → Cu(s) + 1.1 Al(dmap)(CH3)2(g) + 0.94 Al(dmap)Cl2(g) + 590 Al(CH3)3(g) + 590 Al(CH3)Cl2(g) + 2 CH3(g)", "doubt": "For its gases to leave at 125 °C, the model's crowding has to weaken their binding: CH3's by at least 1.0 eV. On a real face they may stay, or react in another way.", "route": "One closed route along that cycle's net flows, for one unit of Cu. Others run beside it, so its net reaction needn't be the balance. On balance this route takes up no H2.", "net": {"reaction": "Cu(dmap)2(g) + 2 [Al(CH3)2Cl]2(g) → Cu(s) + 2 Al(dmap)(CH3)2(g) + 2 Al(CH3)Cl2(g) + 2 CH3(g)", "electronic energy, and free energy at 200, 300 and 400 °C with each gas at 1 bar, in eV": {"rev-vdW-DF2": [1.74, -0.71, -1.17], "r²SCAN+rVV10": [1.61, -0.84, -1.29, -1.74], "optB88-vdW": [1.73, -0.72, -1.17], "RPBE": [1.28, -1.17, -2.07]}, "by_other_methods": {"about": "Enthalpy at 298 K, partly from measurement. The gases and the solid's free atoms are in each method, in Gaussians, with rev-vdW-DF2's vibrations. The atoms condense by their elements' measured enthalpies of sublimation (CRC Handbook, 2000), and a compound forms from its elements in rev-vdW-DF2. It has no spin–orbit coupling, whose lowering of a heavy atom would put deposition further downhill. No rate or simulation uses it. Against the tabulated enthalpies of 12 reductions of gaseous halides and oxides by H₂, the mean absolute error was 0.46 eV (20% of the mean size) in ωB97M-V, 0.55 (23%) in ωB97M(2) and 0.35 (15%) in CCSD(T). So ωB97M-V missed our pass mark (0.5 eV and 15%). On the 26 reactions by which the slabs' methods were checked, the mean absolute error was 0.72 eV (21% of the mean size) in ωB97M-V, 0.85 (25%) in ωB97M(2) and 0.32 (9.4%) in CCSD(T). On the 3 that burn ligands, the mean absolute error was 1.68 eV (2.7% of the mean size) in ωB97M-V, 1.68 (2.7%) in ωB97M(2) and 0.32 (2.1%) in CCSD(T) (on the 1 that gave a value). No scored case had Rh or Ir.", "enthalpy_at_25_°C_eV": {"ωB97M-V": 1.7, "ωB97M(2)": 1.69}}}, "doses": [{"dose": "Cu(dmap)2", "sum": "Cu(dmap)2(g) + 2 CH3* → Cu(s) + 2 dmap* + 2 CH3(g)", "steps": [{"step": "Cu(dmap)2(g) → Cu(dmap)2*", "rev-vdW-DF2": [-5.0, 0.0, 3.7, 3.7, 3.6], "r²SCAN+rVV10": [-5.22, 0.0, 3.7, 3.7, 3.6], "optB88-vdW": [-5.29, 0.0, 3.7, 3.7, 3.6], "RPBE": [-2.72, 0.0, 3.7, 3.7, 3.6]}, {"step": "Cu(dmap)2* → Cu(dmap)* + dmap*", "rev-vdW-DF2": [-0.71, 0.6, 8.0, 9.1, 9.9], "r²SCAN+rVV10": [-0.54, 0.76, 6.3, 7.7, 8.7], "optB88-vdW": [-0.68, 0.6, 8.0, 9.1, 9.9], "RPBE": [-1.02, 0.03, 13.0, 13.1, 13.1], "bonds_at_the_saddle": "Cu–O 3.07 Å", "log10_prefactor": 14.4}, {"step": "Cu(dmap)* → Cu* + dmap*", "note": "Its top is the highest of several saddles.", "rev-vdW-DF2": [0.02, 0.54, 7.0, 7.9, 8.6], "r²SCAN+rVV10": [0.34, 0.78, 4.3, 5.8, 6.8], "optB88-vdW": [-0.05, 0.46, 7.8, 8.6, 9.2], "RPBE": [0.25, 0.64, 5.8, 7.0, 7.8], "bonds_at_the_saddle": "Cu–N 2.79 Å", "log10_prefactor": 12.7}, {"step": "CH3* → CH3(g)", "times": "2", "rev-vdW-DF2": [2.46, 2.46, -9.4, -5.0, -2.0], "r²SCAN+rVV10": [2.31, 2.31, -7.8, -3.7, -0.9], "optB88-vdW": [2.5, 2.5, -9.7, -5.3, -2.2], "RPBE": [2.09, 2.09, -5.4, -1.8, 0.8], "log10_prefactor": 16.6}, {"step": "Cu* → Cu(s)", "reaction_energy_eV": {"rev-vdW-DF2": -0.56, "r²SCAN+rVV10": -0.84, "optB88-vdW": -0.5, "RPBE": -0.47}}]}, {"dose": "Al(CH3)2Cl", "sum": "2 [Al(CH3)2Cl]2(g) + 2 dmap* → 2 Al(dmap)(CH3)2(g) + 2 Al(CH3)Cl2(g) + 2 CH3*", "steps": [{"step": "[Al(CH3)2Cl]2(g) → 2 Al(CH3)2Cl*", "times": "2", "rev-vdW-DF2": [-1.94, 0.0, 4.4, 2.6, 1.0], "r²SCAN+rVV10": [-2.22, 0.0, 4.7, 3.8, 2.2], "optB88-vdW": [-1.97, 0.0, 4.5, 3.0, 1.4], "RPBE": [-0.6, 0.0, 1.1, -0.8, -2.5]}, {"step": "Al(CH3)2Cl* → Al(CH3)2* + Cl*", "times": "2", "rev-vdW-DF2": [0.17, 0.46, 8.4, 9.2, 9.8], "r²SCAN+rVV10": [0.27, 7.5, 8.5, 9.2], "optB88-vdW": [0.15, 0.44, 8.6, 9.4, 10.0], "RPBE": [0.18, 0.47, 8.3, 9.2, 9.8], "bonds_at_the_saddle": "Al–Cl 3.79 Å", "log10_prefactor": 13.3}, {"step": "Al(CH3)2* + dmap* → Al(dmap)(CH3)2*", "times": "2", "rev-vdW-DF2": [-0.32, 0.72, 4.5, 5.8, 6.7], "r²SCAN+rVV10": [-0.51, 0.7, 4.7, 6.0, 6.9], "optB88-vdW": [-0.29, 0.7, 4.7, 6.0, 6.9], "RPBE": [-0.14, 0.84, 3.2, 4.7, 5.8], "bonds_at_the_saddle": "Al–O 2.98 Å", "log10_prefactor": 12.1}, {"step": "Al(dmap)(CH3)2* → Al(dmap)(CH3)2(g)", "times": "2", "rev-vdW-DF2": [1.91, 1.91, -0.1, 3.3, 5.6], "r²SCAN+rVV10": [2.15, 2.15, -2.8, 1.1, 3.8], "optB88-vdW": [1.99, 1.99, -1.0, 2.5, 5.0], "RPBE": [0.21, 0.21, 13.0, 13.1, 13.1], "log10_prefactor": 20.0}, {"step": "Al(CH3)2Cl* → Al(CH3)Cl* + CH3*", "times": "2", "rev-vdW-DF2": [-0.12, 7.1, 8.1, 8.8], "r²SCAN+rVV10": [0.09, 0.65, 6.0, 7.2, 8.0], "optB88-vdW": [-0.2, 0.54, 7.2, 8.2, 8.9], "RPBE": [-0.18, 0.59, 6.7, 7.7, 8.5], "bonds_at_the_saddle": "Al–C 2.60 Å", "log10_prefactor": 12.9}, {"step": "Al(CH3)Cl* + Cl* → Al(CH3)Cl2*", "times": "2", "rev-vdW-DF2": [-0.22, 0.28, 9.4, 9.9, 10.3], "r²SCAN+rVV10": [-0.39, 0.33, 8.9, 9.5, 9.9], "optB88-vdW": [-0.18, 0.25, 9.7, 10.2, 10.5], "RPBE": [-0.19, 0.33, 8.9, 9.5, 9.9], "bonds_at_the_saddle": "Al–Cl 3.48 Å", "log10_prefactor": 12.4}, {"step": "Al(CH3)Cl2* → Al(CH3)Cl2(g)", "times": "2", "rev-vdW-DF2": [2.06, 2.06, -3.8, -0.2, 2.3], "r²SCAN+rVV10": [2.23, 2.23, -5.7, -1.7, 1.0], "optB88-vdW": [2.12, 2.12, -4.5, -0.8, 1.8], "RPBE": [1.25, 1.25, 4.7, 6.9, 8.4], "log10_prefactor": 17.9}]}]}, "competing_reactions": {"fastest_steps_of_each_reactant_and_ligand": {"Cu(dmap)2*": [{"step": "Cu(dmap)2* → Cu(dmap)* + dmap*", "values": "as above"}, {"step": "Cu(dmap)2* → Cu(CH3N(CH3)CH2C(CH3)O)(dmap)* + H*", "rev-vdW-DF2": [0.67, 1.88, -3.3, -0.2, 2.0], "r²SCAN+rVV10": [0.83, 2.11, -5.8, -2.3, 0.3], "optB88-vdW": [0.63, 1.87, -3.2, -0.1, 2.1], "RPBE": [0.85, -0.6, 2.0, 3.9], "bonds_at_the_saddle": "C–H 2.09 Å", "log10_prefactor": 16.3}, {"step": "Cu(dmap)2* + H* → Cu(dmap)* + Hdmap*", "rev-vdW-DF2": [0.37, 1.91, -4.7, -1.3, 1.2], "r²SCAN+rVV10": [0.43, 2.01, -5.8, -2.1, 0.4], "optB88-vdW": [0.58, 2.07, -6.5, -2.7, -0.1], "RPBE": [-0.07, 1.5, -0.4, 2.3, 4.2], "bonds_at_the_saddle": "Cu–O 2.47 Å, O–H 1.29 Å", "log10_prefactor": 15.5}, {"step": "Cu(dmap)2* → Cu(dmap)2(g)", "rev-vdW-DF2": [5.0, 5.0, -32.7, -23.6, -17.2], "r²SCAN+rVV10": [5.22, 5.22, -35.0, -25.5, -18.9], "optB88-vdW": [5.29, 5.29, -35.7, -26.1, -19.4], "RPBE": [2.72, 2.72, -8.4, -3.5, -0.1], "log10_prefactor": 20.4}], "Al(CH3)2Cl*": [{"step": "Al(CH3)2Cl* → Al(CH3)2* + Cl*", "values": "as above"}, {"step": "Al(CH3)2Cl* → Al(CH3)Cl* + CH3*", "values": "as above"}, {"step": "Al(CH3)2Cl* → Al(CH3)2Cl(g)", "rev-vdW-DF2": [1.61, 1.61, 1.6, 4.4, 6.4], "r²SCAN+rVV10": [1.83, 1.83, -0.8, 2.5, 4.7], "optB88-vdW": [1.65, 1.65, 1.2, 4.1, 6.1], "RPBE": [0.77, 0.77, 10.6, 11.8, 12.7], "log10_prefactor": 18.6}], "H2*": [{"step": "H2* → H2(g)", "rev-vdW-DF2": [0.05, 0.05, 12.0, 12.0, 11.9], "r²SCAN+rVV10": [0.05, 0.05, 12.1, 12.0, 11.9], "optB88-vdW": [0.06, 0.06, 11.9, 11.9, 11.8], "RPBE": [-0.01, 0.0, 12.7, 12.5, 12.4], "log10_prefactor": 12.4}, {"step": "H2* → 2 H*", "rev-vdW-DF2": [-0.36, 0.49, 6.2, 6.9, 7.3], "r²SCAN+rVV10": [-0.34, 0.64, 4.6, 5.6, 6.2], "optB88-vdW": [-0.46, 0.47, 6.5, 7.1, 7.5], "RPBE": [-0.26, 0.63, 4.7, 5.7, 6.3], "bonds_at_the_saddle": "H–H 0.97 Å", "log10_prefactor": 11.2}], "dmap*": [{"step": "dmap* → CH3N(CH3)CH2C(CH3)O* + H*", "rev-vdW-DF2": [0.26, -2.3, 0.4, 2.4], "r²SCAN+rVV10": [0.34, 1.68, -3.0, -0.1, 1.9], "optB88-vdW": [0.18, -2.3, 0.4, 2.3], "RPBE": [0.37, 1.59, -2.0, 0.6, 2.5], "bonds_at_the_saddle": "C–H 2.02 Å", "log10_prefactor": 14.7}], "CH3*": [{"step": "CH3* → CH2* + H*", "rev-vdW-DF2": [0.47, 1.75, -4.9, -2.0, 0.1], "r²SCAN+rVV10": [0.65, 1.89, -6.4, -3.1, -0.9], "optB88-vdW": [0.37, 1.79, -5.3, -2.3, -0.1], "RPBE": [0.61, 1.88, -6.2, -3.0, -0.8], "bonds_at_the_saddle": "C–H 1.62 Å", "log10_prefactor": 13.5}, {"step": "CH3* → CH3(g)", "values": "as above"}]}, "the_precursor_alone": {"about": "One dose and purge of the precursor on the clean face at 400 °C, in rev-vdW-DF2's simulation.", "gases_given_off_less_taken_up_per_nm2": {"CH3N(CH3)CH2C(CH3)O(g)": 4600, "Cu(dmap)2(g)": -3500, "Hdmap(g)": 2400, "H2(g)": 1100, "CH3NCH2(g)": 2.9, "HCN(g)": 0.32, "CH3CCH(g)": 0.077}, "left_on_each_nm2": {"Cu*": 8.2, "O*": 3.2, "CHCC*": 3.1, "C*": 0.25}, "one_of_its_routes": "Cu(dmap)2(g) → Cu(s) + Hdmap(g) + CH3N(CH3)CH2C(CH3)O(g)", "steps": [{"step": "Cu(dmap)2(g) → Cu(dmap)2*", "values": "as above"}, {"step": "Cu(dmap)2* → Cu(dmap)* + dmap*", "values": "as above"}, {"step": "Cu(dmap)* → Cu* + dmap*", "values": "as above"}, {"step": "dmap* → CH3N(CH3)CH2C(CH3)O* + H*", "values": "as above"}, {"step": "dmap* + H* → Hdmap*", "rev-vdW-DF2": [1.08, 1.37, -1.3, 1.2, 2.9], "r²SCAN+rVV10": [0.96, 1.39, -1.6, 0.9, 2.7], "optB88-vdW": [1.26, 1.48, -2.6, 0.1, 2.0], "RPBE": [0.95, 1.37, -1.4, 1.1, 2.8], "bonds_at_the_saddle": "O–H 1.26 Å", "log10_prefactor": 13.2}, {"step": "Hdmap* → Hdmap(g)", "rev-vdW-DF2": [1.5, 1.5, 3.4, 6.0, 7.8], "r²SCAN+rVV10": [1.68, 1.68, 1.4, 4.4, 6.4], "optB88-vdW": [1.6, 1.6, 2.3, 5.1, 7.0], "RPBE": [0.24, 0.24, 13.0, 13.1, 13.1], "log10_prefactor": 19.1}, {"step": "CH3N(CH3)CH2C(CH3)O* → CH3N(CH3)CH2C(CH3)O(g)", "rev-vdW-DF2": [2.81, 2.81, -8.6, -3.6, -0.1], "r²SCAN+rVV10": [2.95, 2.95, -10.1, -4.8, -1.1], "optB88-vdW": [3.01, 3.01, -10.8, -5.4, -1.6], "RPBE": [1.32, 1.32, 7.3, 9.5, 11.1], "log10_prefactor": 21.1}, {"step": "Cu* → Cu(s)", "values": "as above"}]}, "by_thermodynamics": {"about": "Each reactant's most favourable overall reaction by itself or with the film, whatever its rate, among the calculated solids and this network's gases, by rev-vdW-DF2's free energy at 300 °C.", "Cu(dmap)2": {"reaction": "82/5 CuAl(s) + Cu(dmap)2(g) → 29/15 Cu9Al4(s) + 2/3 Al2O3(s) + 4/3 Al4C3(s) + 2 AlN(s) + 6 CH4(g)", "electronic energy, and free energy at 200, 300 and 400 °C with each gas at 1 bar, in eV": {"rev-vdW-DF2": [-16.67, -20.21, -20.8, -21.41], "r²SCAN+rVV10": [-18.02, -21.56, -22.15, -22.75], "optB88-vdW": [-17.95, -21.49, -22.09, -22.69], "RPBE": [-14.76, -18.3, -18.89, -19.49]}, "agreement": "The functionals agree on the sign at 300 °C, where they differ by up to 3.26 eV, or 16% of its mean size."}, "Al(CH3)2Cl": {"reaction": "Al(CH3)2Cl(g) → 1/6 Al4C3(s) + 1/3 AlCl3(s) + 3/2 CH4(g)", "electronic energy, and free energy at 200, 300 and 400 °C with each gas at 1 bar, in eV": {"rev-vdW-DF2": [-1.28, -1.12, -1.09, -1.06], "r²SCAN+rVV10": [-1.42, -1.27, -1.24, -1.2], "optB88-vdW": [-1.3, -1.15, -1.12, -1.08], "RPBE": [-0.7, -0.54, -0.51, -0.48]}, "agreement": "The functionals agree on the sign at 300 °C, where they differ by up to 0.73 eV, or 74% of its mean size."}, "H2": "none"}, "decomposition_in_the_gas": {"method": "Single points in Gaussian bases in our DFT code, on PBE0-D3(BJ) structures, for the single steps that a search with the learned potential OrbMol-v2 found likeliest. Saddles have transition-state theory's rates, and bonds that break without one a ceiling, from rejoining at every collision. The rates are for 10 Pa of the vapour in 100 Pa of N2, and are forward ones alone, so less is lost where the products rejoin. Surfaces, chains and routes of several steps aren't counted, and can be far faster. Against 5 measured rates of silanes' and aluminium alkyls' eliminations at high pressure, the rates were off by a mean factor of 18.1 in ωB97M-V, 19.8 in PBE0-D3(BJ) and 86.0 in r²SCAN-D4. As free-energy barriers, in ωB97M-V, 8 differences between them of over 0.2 eV (0.68 on average) were 29% off, and 100% had the right sign. So ωB97M-V missed our pass mark (tenfold, with differences under 50% off and 85% right in sign). No transition metal's rate was checked, nor the slowing at low pressure. These rates aren't in the simulation.", "Cu(dmap)2": {"fastest_at_400_°C": "Cu(dmap)2 → CuH(dmap) + CH3N(CH3)CH2C(CH3)O", "log10 of the calculated channels' forward rate per second at 200, 300 and 400 °C": {"ωB97M-V": [-3.4, -0.4, 1.7], "PBE0-D3(BJ)": [-2.5, 0.4, 2.4], "r²SCAN-D4": [-1.3, 1.3, 3.2], "ωB97M(2)": [-3.2, -0.2, 1.9]}}, "Al(CH3)2Cl": {"fastest_at_400_°C": "Al(CH3)2Cl → Al(CH3)Cl + CH3", "doubts": ["Some of these results are doubtful; see the notes after them."], "log10 of a ceiling on the calculated channels' forward rate per second at 200, 300 and 400 °C": {"ωB97M-V": [-21.8, -14.8, -9.9], "PBE0-D3(BJ)": [-19.4, -12.7, -8.2], "r²SCAN-D4": [-18.0, -11.5, -7.2], "ωB97M(2)": [-21.3, -14.4, -9.6], "CCSD(T)": [-20.6, -13.8, -9.1]}, "notes_on_the_results": {"doubts": ["The splitting of Al2(CH3)4Cl2 isn't counted as decomposition. In ωB97M-V, 0.942% of the formula units in 10 Pa are single Al(CH3)2Cl at 100 °C, and 100% at 400 °C. The total lacks their reactions with each other, and the oligomers' own channels."]}}, "H2": {"fastest_at_400_°C": "H2 → 2 H", "log10 of a ceiling on the calculated channels' forward rate per second at 200, 300 and 400 °C": {"ωB97M-V": [-39.8, -31.6, -25.8], "PBE0-D3(BJ)": [-38.0, -30.1, -24.5], "r²SCAN-D4": [-39.4, -31.3, -25.6], "ωB97M(2)": [-39.8, -31.6, -25.8], "CCSD(T)": [-40.2, -31.9, -26.1]}}}}, "simulated_growth": {"about": "Simulated every 25 °C. Growth is the metal's atoms a nm² in the last cycle, and counts from 0.15. It's unlimited, as in chemical vapour deposition, if it's over 30 or if a dose of the precursor by itself still deposits over a quarter as much after 200 to 1,900 s of it, on the shared steps, which lack any traps or routes that this cycle's add. That deposit may then still be changing, by tenfold or more. What one reactant deposits otherwise is named at about that share, and etching is a net loss of the metal. Such rates assume an endless supply of gas. Self-limited growth needn't be saturated, since the cycle may clear the residues that stop a reactant by itself. A window is where growth is self-limited, the metal's share of the deposit is within 9 at.% of the film's, the precursor doesn't go on depositing with its residues, and no foreign solid is named. One is named only if it's favoured at the end of every dose (in unlimited growth, of the precursor's), among the elements and the incomplete set of compounds, nearly all binary, that were calculated. The face also has to hold over one atom a nm² of each of its foreign elements, even if only in whole ligands, so a solid may be favoured within a window too. Of several, the one that gains most for each of its atoms is named, though another may be more stable. Where the cycles swing, and no solid passes that test in all of them, one that passes it in over half of them is named. Wherever growth passed those tests as self-limited, up to five cycles were also run with the precursor's dose 100 times as long, and likewise with that of any co-reactant with Al or Zn. The precursor's part of a deposit is its metal, and that co-reactant's is all the rest. Unless that part was then under 4.5 atoms a nm², or under 7.5 times the usual growth, whole runs followed with the dose 10 and 100 times as long, and one that swings gives its mean. A rise from one length to the next is steep if each usual dose's length adds over 0.15 atoms a nm², and over a quarter of the usual growth. Growth doesn't count as self-limited where that part passes 45 atoms a nm² (80 for the precursor on a metal, with a co-reactant of Si or B, or with one of Al or Zn where the precursor alone deposits under 0.15) with or after a steep rise, even if it then levels off. Where the hundredfold dose gave under 45, but over 13.5 and over 22.5 times the usual growth, a dose 1,000 times as long was run too, which counts only if its own rise is steep. All those runs start from the clean face, which a longer dose can poison sooner, so a rise can be missed. The amounts are given up to 400 °C, and not for the further runs. All four functionals put every checked deposition from a halide, a carbonyl or RuO4 too far uphill, by about half of its enthalpy's mean size, so a lack of growth, or etching, may be false even where they agree.", "doubt": "Any metal from the precursor by itself grows at this compound face's rates, though it would soon cover the face, so such growth may be false. As the precursor lands, a ligand already lets go of much of its hold on the metal, so its binding includes that, and its first barriers aren't those of the whole molecule. Whether a search finds such a form is partly chance, and can make similar precursors' binding differ by over 2 eV. The precursor's carbon has no sink in the model's main runs, so any that stays shuts the face, and limits the growth by assumption. A lack of deposition by the precursor alone, or a window's upper end, is therefore no sign that it's stable. In the other limit, if its carbon can also become graphite with no barrier, which may be too easy, the precursor alone first goes on depositing at 175 °C in rev-vdW-DF2. Only bare C atoms and chains become graphite, so any other fragments can jam the face, and delay that by over 100 K. In rev-vdW-DF2 at 375 to 400 °C a dose converts or removes nearly all of the main solid in the one layer within reach, so with a deeper reach it might go on. Near or below the simulated amounts of Cl* and O*, DFT's layers rebuild the face or react, so their saturation is unsure, and a real face may go on reacting.", "rev-vdW-DF2": {"outcomes": {"50 °C": "no growth of CuAl", "75 °C": "self-limited growth, off the film's composition", "100 to 175 °C": "self-limited growth, off the film's composition, with solid C favoured", "200 to 350 °C": "unlimited growth, off the film's composition, with solid C favoured", "375 to 650 °C": "unlimited growth, off the film's composition, with solid C favoured; a dose converts or removes nearly all of the main solid within reach, so the amounts may depend on that assumed depth"}, "°C": [100, 150, 200, 250, 300, 350, 400], "Cu in a cycle": [0.44, 1.8, 2.0, 4.5, 32, 210, 1200], "Al in a cycle": [0, 0.027, 0.032, 0.15, 3.0, 37, 280], "Cu from the precursor alone, with no sink for its carbon": [0, 0.046, 0.89, 2.9, 28, 220, 880], "Cu from the precursor alone, if its residues can form solids, and its carbon graphite, with no barrier": [0, 0.046, 0.89, 2.9, 29, 210, 870], "atoms a nm² in a cycle with longer doses of Cu(dmap)2": {"175 °C": {"times as long": [1, 10, 100], "Cu": [1.8, 3.0, 15], "Al": [0.029, 0.046, 0.14]}}, "still_changing_in_the_last_cycle": "200 °C", "earlier_cycles_that_did_grow_where_the_last_doesn't,_if_ten_or_more": {"50 °C": 13}, "C left in broken ligands by its first dose": [0, 0, 0, 4.3, 9.5, 9.6, 9.6], "at_50_°C_where_the_cycles_give_no_growth": {"left_on_each_nm2": {"Cu*": 8.1, "Cl*": 7.9, "dmap*": 3.2, "CH3*": 1.5}, "most_limiting_step": "dmap* + H* → Hdmap*, in the dose and purge of H2. Its barrier on the bare face is 1.37 eV. Made ten times faster both ways, it raises the growth a few cycles later from 0.09 to 0.36, the most of 9 tried that pile up no residue. Over the last 20 of 200 more cycles the mean growth is 0.37 with that haste, and 0.081 without."}}, "r²SCAN+rVV10": {"outcomes": {"50 to 75 °C": "no growth of CuAl", "100 to 125 °C": "self-limited growth, off the film's composition", "150 to 200 °C": "self-limited growth, off the film's composition, with solid C favoured", "225 °C": "self-limited growth, off the film's composition, with solid C favoured; a dose converts or removes nearly all of the main solid within reach, so the amounts may depend on that assumed depth", "250 °C": "growth, off the film's composition, with solid C favoured; a dose converts or removes nearly all of the main solid within reach, so the amounts may depend on that assumed depth; the deposit rises steeply with a longer dose of Cu(dmap)2, to several layers", "275 to 300 °C": "unlimited growth, off the film's composition, with solid C favoured; a dose converts or removes nearly all of the main solid within reach, so the amounts may depend on that assumed depth", "325 °C": "unlimited growth, off the film's composition, with solid C favoured", "350 to 400 °C": "unlimited growth, with solid C favoured", "425 to 450 °C": "unlimited growth, with solid C favoured; the co-reactant by itself, from the clean face, goes on depositing its own metal", "475 °C": "unlimited growth, with solid C favoured; a dose converts or removes nearly all of the main solid within reach, so the amounts may depend on that assumed depth; the co-reactant by itself, from the clean face, goes on depositing its own metal", "500 to 550 °C": "unlimited growth, off the film's composition, with solid Al2O3 favoured; a dose converts or removes nearly all of the main solid within reach, so the amounts may depend on that assumed depth", "575 to 600 °C": "unlimited growth, off the film's composition, with solid C favoured; a dose converts or removes nearly all of the main solid within reach, so the amounts may depend on that assumed depth", "625 °C": "unlimited growth, with solid C favoured; a dose converts or removes nearly all of the main solid within reach, so the amounts may depend on that assumed depth", "650 °C": "unlimited growth, with solid C favoured; the co-reactant by itself, from the clean face, goes on depositing its own metal"}, "°C": [100, 150, 200, 250, 300, 350, 400], "Cu in a cycle": [1.7, 2.0, 2.0, 4.3, 8.2, 52, 280], "Al in a cycle": [-0.006, 0, 0.11, 1.8, 4.5, 38, 250], "Cu from the precursor alone, with no sink for its carbon": [0, 0.0072, 0.2, 0.73, 6.7, 51, 280], "Cu from the precursor alone, if its residues can form solids, and its carbon graphite, with no barrier": [0, 0.0072, 0.2, 0.73, 6.7, 51, 280], "atoms from Al(CH3)2Cl alone, in one dose after a long exposure of the clean face": [0, 0, 0, 0, 0.25, 4.0, 62], "atoms a nm² in a cycle with longer doses of Cu(dmap)2": {"225 °C": {"times as long": [1, 10, 100], "Cu": [2.8, 6.0, 43], "Al": [0.46, 0.69, 1.3]}, "250 °C": {"times as long": [1, 10, 100], "Cu": [4.3, 15, 120], "Al": [1.8, 3.8, 4.8]}}, "still_changing_in_the_last_cycle": "75 to 100 °C", "C left in broken ligands by its first dose": [0, 0, 0, 1.2, 8.8, 7.5, 7.3], "at_75_°C_where_the_cycles_give_no_growth": {"left_on_each_nm2": {"dmap*": 4.0, "AlH2(dmap)*": 1.1, "Al(dmap)*": 0.97, "Cu*": 0.81}, "most_limiting_step": "H2* → 2 H*, in the dose and purge of H2. Its barrier on the bare face is 0.64 eV. Made ten times faster both ways, it raises the growth a few cycles later from -0.0025 to 0.032, the most of 11 tried that pile up no residue. Over the last 20 of 200 more cycles the mean growth is 0.055 with that haste, and 0.027 without."}}, "optB88-vdW": {"outcomes": {"50 to 75 °C": "no growth of CuAl", "100 to 175 °C": "self-limited growth, off the film's composition, with solid C favoured", "200 to 325 °C": "unlimited growth, off the film's composition, with solid C favoured", "350 to 600 °C": "unlimited growth, off the film's composition, with solid C favoured; a dose converts or removes nearly all of the main solid within reach, so the amounts may depend on that assumed depth", "625 to 650 °C": "unlimited growth, off the film's composition, with solid C favoured"}, "°C": [100, 150, 200, 250, 300, 350, 400], "Cu in a cycle": [0.8, 2.1, 2.3, 2.8, 22, 150, 840], "Al in a cycle": [0, 0.0098, 0.017, 0.088, 1.8, 24, 190], "Cu from the precursor alone, with no sink for its carbon": [0, 0, 0.76, 1.5, 10, 130, 710], "Cu from the precursor alone, if its residues can form solids, and its carbon graphite, with no barrier": [0, 0, 0.76, 1.5, 10, 130, 710], "still_changing_in_the_last_cycle": "225 °C", "earlier_cycles_that_did_grow_where_the_last_doesn't,_if_ten_or_more": {"75 °C": 14}, "C left in broken ligands by its first dose": [0, 0, 0, 4.0, 9.8, 9.6, 9.7], "at_75_°C_where_the_cycles_give_no_growth": {"left_on_each_nm2": {"Cu*": 8.1, "Cl*": 7.6, "dmap*": 2.8, "CH3*": 2.4}, "most_limiting_step": "CH3* → CH3(g), in the dose and purge of Cu(dmap)2. Its barrier on the bare face is 2.50 eV. Made ten times faster both ways, it raises the growth a few cycles later from 0.051 to 0.12, the most of 11 tried that pile up no residue. Over the last 20 of 200 more cycles the mean growth is 0.13 with that haste, and 0.051 without."}}, "RPBE": {"outcomes": {"50 to 125 °C": "no growth of CuAl", "150 to 175 °C": "self-limited growth, off the film's composition, with solid C favoured", "200 to 425 °C": "unlimited growth, off the film's composition, with solid C favoured", "450 to 600 °C": "unlimited growth, off the film's composition", "625 to 650 °C": "unlimited growth, off the film's composition, with solid C favoured"}, "°C": [100, 150, 200, 250, 300, 350, 400], "Cu in a cycle": [-0.021, 1.4, 1.7, 7.4, 77, 590, 3100], "Al in a cycle": [-0.022, 0.047, 0.06, 0.96, 26, 210, 550], "Cu from the precursor alone, with no sink for its carbon": [0, 0, 0.5, 7.1, 82, 650, 3600], "Cu from the precursor alone, if its residues can form solids, and its carbon graphite, with no barrier": [0, 0, 0.5, 7.1, 82, 650, 3600], "where_the_film_loses_almost_only_Al,_which_can't_last": "75 °C", "C left in broken ligands by its first dose": [0, 0, 0, 0, 0, 0, 0], "at_125_°C_where_the_cycles_give_no_growth": {"left_on_each_nm2": {"Cu*": 8.1, "Al(dmap)*": 2.5, "Cu(dmap)*": 1.5, "dmap*": 0.87}, "most_limiting_step": "None was confirmed. Making H2* → 2 H* ten times faster both ways raises the growth a few cycles later from 0.022 to 1.4, the most of 4 tried that pile up no residue, but that gain fades. Over the last 20 of 200 more cycles the mean growth is 0.025 with that haste, and 0.026 without. No other step was followed so long."}}, "rev-vdW-DF2, if every adsorbate crowds every other": {"50 to 175 °C": "no growth of CuAl", "200 °C": "no growth of CuAl, with solid Al2O3 favoured", "225 °C": "no growth of CuAl, with solid C favoured", "250 °C": "self-limited growth, off the film's composition, with solid C favoured", "275 to 350 °C": "unlimited growth, off the film's composition, with solid C favoured", "375 °C": "unlimited growth, off the film's composition, with solid C favoured; a dose converts or removes nearly all of the main solid within reach, so the amounts may depend on that assumed depth", "400 to 475 °C": "unlimited growth, off the film's composition, with solid C favoured", "500 to 525 °C": "unlimited growth, off the film's composition, with solid Al2O3 favoured; a dose converts or removes nearly all of the main solid within reach, so the amounts may depend on that assumed depth", "550 to 575 °C": "unlimited growth, off the film's composition; a dose converts or removes nearly all of the main solid within reach, so the amounts may depend on that assumed depth", "600 to 650 °C": "unlimited growth, off the film's composition"}, "rev-vdW-DF2, if a metal atom can join or leave the film with one halogen, as at a kink": {"50 °C": "no growth of CuAl", "75 °C": "self-limited growth, off the film's composition", "100 to 175 °C": "self-limited growth, off the film's composition, with solid C favoured", "200 to 350 °C": "unlimited growth, off the film's composition, with solid C favoured", "375 to 650 °C": "unlimited growth, off the film's composition, with solid C favoured; a dose converts or removes nearly all of the main solid within reach, so the amounts may depend on that assumed depth"}}, "one_simulated_cycle": {"about": "Cycle 100 of rev-vdW-DF2's simulation at 125 °C, on each nm². Only the largest amounts are given.", "doses": [{"dose": "Cu(dmap)2", "gases_given_off_less_taken_up": {"CH3(g)": 3.0, "Cu(dmap)2(g)": -1.5, "Al(dmap)(CH3)2(g)": 0.0051}, "left_after_its_purge": {"Cu*": 8.1, "Cl*": 4.1, "dmap*": 3.0, "CH3*": 1.5}, "change_in_solids": {"Cu(s)": 1.5}}, {"dose": "Al(CH3)2Cl", "gases_given_off_less_taken_up": {"Al(CH3)Cl2(g)": 870, "Al(CH3)3(g)": 870, "[Al(CH3)2Cl]2(g)": -840, "Al(CH3)2Cl(g)": -64, "Al(dmap)(CH3)2(g)": 1.6, "Al(dmap)Cl2(g)": 1.4}, "left_after_its_purge": {"Cu*": 8.1, "CH3*": 4.6, "Cl*": 4.0}, "change_in_solids": {"Cu(s)": -0.099, "Cu3Al(s)": 0.021}}, {"dose": "H2", "gases_given_off_less_taken_up": {"Al(CH3)2Cl(g)": 0.028, "Al(CH3)3(g)": 0.023}, "left_after_its_purge": {"Cu*": 8.1, "CH3*": 4.5, "Cl*": 4.0}, "change_in_solids": {"Cu(s)": 0.079}}]}, "simulated_window_up_to_400_°C": {"rev-vdW-DF2": "none", "r²SCAN+rVV10": "none", "optB88-vdW": "none", "RPBE": "none", "agreement": "No functional has one.", "rev-vdW-DF2, if every adsorbate crowds every other": "none", "rev-vdW-DF2, if a metal atom can join or leave the film with one halogen, as at a kink": "none", "self-limited growth, without the window's other conditions": {"rev-vdW-DF2": "75 to 175 °C", "r²SCAN+rVV10": "100 to 225 °C", "optB88-vdW": "100 to 175 °C", "RPBE": "150 to 175 °C"}}}